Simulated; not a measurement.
{"formula": "MgInAlSe4", "space_group": "I-4", "property": "shifts of the vibrations at Γ with pressure", "method": {"name": "harmonic modes at Γ, from force constants by displacements in r²SCAN+rVV10, in cells with 2% less and more volume, with the shape and atoms relaxed", "program": "The DFT code, with our own scripts for the modes and their slopes", "known_error": "In our tests on 14 insulators without moments, half of 62 measured slopes, all under 10 cm⁻¹ per GPa, were met within 0.4, and nine in ten within 1.1."}, "notes": ["A Grüneisen parameter is −d ln ν/d ln V, and a slope is that times the frequency over the bulk modulus, both at zero pressure and 0 K.", "In our tests, two codes' Grüneisen parameters differed by up to 0.15 for lines above 170 cm⁻¹, and mostly by up to 0.4 for those from 90 to 150, and none under 90 was compared. For a line near 90 cm⁻¹ that pressure softens fast, they were −5.9 and −4.4.", "Polar modes are taken at their transverse frequencies.", "The remaining notes are on the crystal's structure and ground state.", "The gap in r²SCAN+rVV10 is typically 20 to 30% too narrow, by our tests."], "structure": {"cell": {"a": 5.88, "c": 10.892}, "sites": [["Mg", "2a", 0, 0, 0], ["In", "2b", 0, 0, 0.5], ["Al", "2c", 0, 0.5, 0.25], ["Se", "8g", 0.2483, 0.2485, 0.1409]], "relaxed_in": "r²SCAN+rVV10", "starting_structure": "a calculated one from the Alexandria database"}, "values": {"highest_mode_slope_cm-1_per_GPa": 5.8, "highest_mode_gruneisen_parameter": 0.56, "least_gruneisen_parameter_of_modes_from_50_cm-1": -0.1, "modes": [{"frequency_cm-1": 72, "symmetry": "E", "allowed_in": "Raman and infrared", "gruneisen_parameter": 0.5, "slope_cm-1_per_GPa": 0.9, "kinetic_energy_and_motion": "Se 73%, In 22%"}, {"frequency_cm-1": 85, "symmetry": "B", "allowed_in": "Raman and infrared", "gruneisen_parameter": 0.2, "slope_cm-1_per_GPa": 0.6, "kinetic_energy_and_motion": "Se 48%, In 38%"}, {"frequency_cm-1": 108, "symmetry": "E", "allowed_in": "Raman and infrared", "gruneisen_parameter": -0.1, "slope_cm-1_per_GPa": -0.3, "kinetic_energy_and_motion": "Se 66%, In 17%"}, {"frequency_cm-1": 128, "symmetry": "A", "allowed_in": "Raman", "gruneisen_parameter": 1.5, "slope_cm-1_per_GPa": 5.4, "kinetic_energy_and_motion": "Se 100%"}, {"frequency_cm-1": 128, "symmetry": "B", "allowed_in": "Raman and infrared", "gruneisen_parameter": 0.2, "slope_cm-1_per_GPa": 0.8, "kinetic_energy_and_motion": "Se 87%"}, {"frequency_cm-1": 176, "symmetry": "A", "allowed_in": "Raman", "gruneisen_parameter": 0.83, "slope_cm-1_per_GPa": 4.1, "kinetic_energy_and_motion": "Se 100%"}, {"frequency_cm-1": 204, "symmetry": "A", "allowed_in": "Raman", "gruneisen_parameter": 0.47, "slope_cm-1_per_GPa": 2.7, "kinetic_energy_and_motion": "Se 100%"}, {"frequency_cm-1": 208, "symmetry": "E", "allowed_in": "Raman and infrared", "gruneisen_parameter": 0.81, "slope_cm-1_per_GPa": 4.7, "kinetic_energy_and_motion": "Se 61%, In 38%"}, {"frequency_cm-1": 218, "symmetry": "B", "allowed_in": "Raman and infrared", "gruneisen_parameter": 1.01, "slope_cm-1_per_GPa": 6.2, "kinetic_energy_and_motion": "Se 62%, In 37%"}, {"frequency_cm-1": 272, "symmetry": "E", "allowed_in": "Raman and infrared", "gruneisen_parameter": 1.2, "slope_cm-1_per_GPa": 9.1, "kinetic_energy_and_motion": "Mg 81%, Se 19%"}, {"frequency_cm-1": 289, "symmetry": "B", "allowed_in": "Raman and infrared", "gruneisen_parameter": 1.34, "slope_cm-1_per_GPa": 10.8, "kinetic_energy_and_motion": "Mg 65%, Se 27%"}, {"frequency_cm-1": 322, "symmetry": "B", "allowed_in": "Raman and infrared", "gruneisen_parameter": 0.34, "slope_cm-1_per_GPa": 3.0, "kinetic_energy_and_motion": "Al 75%; stretches Al–Se"}, {"frequency_cm-1": 369, "symmetry": "E", "allowed_in": "Raman and infrared", "gruneisen_parameter": 0.56, "slope_cm-1_per_GPa": 5.8, "kinetic_energy_and_motion": "Al 84%, Se 16%; stretches Al–Se"}], "bulk_modulus_GPa": 36, "percent_change_of_axes_for_1_percent_of_volume": {"a": 0.4, "c": 0.19}}, "ground_state": {"method": "r²SCAN+rVV10", "program": "dft", "energy_above_hull_meV_per_atom": 4, "magnetic_order": "none"}, "notes_on_the_results": {"notes": ["A separate calculation of its harmonic spectrum, by frozen waves, found no imaginary mode at its own wavevectors."]}, "run_times": {"this_property": ["r²SCAN+rVV10 relaxation in a fixed cell, 5 runs (7 atoms, 200 k-points): from 9 s (1 step) to 16 s (4 steps) on 16 vCPUs (AMD EPYC), summing to 61 s.", "r²SCAN+rVV10 finite-difference Γ-point phonons with their ground state, 3 runs (7 atoms, 75 k-points): 21 to 35 s each on 16 vCPUs, summing to 78 s.", "Together these used 37 vCPU-minutes."]}}